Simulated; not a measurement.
{"formula": "Cs2ZrAs2", "space_group": "Ibam", "property": "band gap under pressure", "method": {"name": "r²SCAN+rVV10, from cells of slightly less and more volume with the shape and atoms relaxed, at 0 K", "program": "dft", "known_error": "In our tests of r²SCAN on nine mostly stiff crystals without moments, the gap's dE/d ln V was on average 1.0 eV from the measured one and its dE/dP 7 meV per GPa, though a soft crystal's error per GPa can be many times that."}, "caution": "Some of these results are doubtful; see the notes after them.", "values": {"gap_slope_with_pressure_meV_per_GPa": -58.2, "gap_slope_with_log_volume_eV": 1.24, "least_direct_gap_slope_with_log_volume_eV": 1.24, "hydrostatic_bulk_modulus_GPa": 21.3}, "structure": {"cell": {"a": 7.859, "b": 14.471, "c": 6.957}, "sites": [["Cs", "8j", 0.1386, 0.3457, 0], ["Zr", "4a", 0, 0, 0.25], ["As", "8j", 0.1769, 0.0951, 0]], "relaxed_in": "r²SCAN+rVV10", "starting_structure": "a calculated one from the Alexandria database"}, "ground_state": {"method": "r²SCAN+rVV10", "program": "dft", "energy_above_hull_meV_per_atom": 0, "band_gap_eV": 0.87, "magnetic_order": "none"}, "notes_on_the_results": {"notes": ["With 2% less and more volume (steps of 0.02 in ln V), and the shape and atoms relaxed, the pressure changes by +0.45 and −0.40 GPa, which is a bulk modulus of 21.3 GPa. Each 1% of volume changes a by 0.46%, b by 0.33% and c by 0.21%.", "The r²SCAN+rVV10 gap changes by −26 meV when squeezed and by +24 meV when stretched, so dE/d ln V is 1.24 eV and dE/dP is −58.2 meV per GPa.", "The gap stays direct, so the least direct gap has nearly the same slope.", "In this method a strain lowers the structure's energy, so it is mechanically unstable, and these results are for it with its symmetry kept.", "The remaining notes are on the crystal's structure and ground state.", "At its size, the gap in r²SCAN+rVV10 is typically 20 to 40% too narrow, by our tests, and can be under half the real one."]}, "run_times": {"this_property": ["r²SCAN+rVV10 relaxation in a fixed cell, 6 runs (10 atoms, 120 k-points): from 5 s (1 step) to 15 s (3 steps) on 16 vCPUs, summing to 63 s.", "r²SCAN+rVV10 single point with band energies, 3 runs (10 atoms, 72 k-points, bands at 25 k-points): 4 to 10 s each on 16 vCPUs, summing to 22 s.", "Together these used 23 vCPU-minutes."]}}